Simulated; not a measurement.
{"material": "Al0.75Sc0.25N with O on 6.25% of the anion sites and compensating vacancies on 2.08% of the cation sites, as a (0001) film at -3% biaxial strain", "series": ["Al0.75Sc0.25N with 3 O on anion sites and 1 cation vacancy, in a cell of 48 formula units, as a film: the strain changes"], "method": "Plane-wave PAW DFT in our DFT code, with static nuclei, in a neutral periodic cell of 48 formula units, Al35Sc12N45O3. Structures were searched with the learned potential PET-MAD, which also proposed the steps, and relaxed on r²SCAN+rVV10's forces at the k-point (¼, ¼, ¼). Values in r²SCAN, PBEsol and LDA are each relaxed again in that functional, on its own lattice, and HSE06's are single points on the r²SCAN+rVV10 structures. Energies, gaps and charges are taken on four k-points that include Γ, after a search for lower electronic states, which also tries spin in the main method, and in the others if the gap is narrow. A gap is between the last filled and the first empty level there, a defect's included. The smooth cutoff is centred at 570 eV, or 510 eV in HSE06. The film is a bulk cell with no surfaces, whose plane is held at this strain from the same composition's stress-free wurtzite phase (positive is tensile). Its height is free. The cations are in one fixed quasi-random arrangement. Coordinations are Hoppe's effective ones, with their weighted bond lengths. The dopants' and vacancies' sites aren't searched again in the reversed state, so it can differ in energy. Uniform reversal is a climbing elastic band on which the columns of atoms along c are held in step. The atoms are otherwise free. A barrier is its top over the starting state. That top wasn't tested for a second unstable direction, so a lower way may lie beside it. The polarisation is half the charge that a reversal moves along c, by Berry phases. Those phases, and the images' and the reversed state's energies, are at (¼, ¼, ¼). The steepest slope is the field along c at which the band's own path would run downhill throughout. Nothing is relaxed in a field, so it only estimates the intrinsic coercive field. Real films switch by nuclei and moving walls, at lower fields. The free path holds no atoms, and its barrier depends on the cell's size. It was searched with PET-MAD, on which its way between the saddles rests. The other methods have only the saddle that is highest in the main one.", "known_errors": ["The checks against measurements give mean differences, for r²SCAN+rVV10 unless another method is named. Our marks were set beforehand. A value's is in brackets, and changes between compositions or stresses have to be within 50% of their size, with 80% going the right way.", "The polarisation, against the remanent one of AlScN, AlBN, AlYN, AlGdN, GaScN and ZnMgO films: 7% off on 15 values (mark 10%); the changes are 37% off; 6 of 6 go the right way. This met our marks.", "The steepest slope of a uniform reversal's energy against its polarisation, in stress-free cells, against alloy films' coercive fields: 4.0 times as large on 9 values (mark 50%). This missed our marks. In clamped AlScN it's 6 times. Films switch by nuclei and moving walls.", "That slope's relative changes, against those of coercive fields: the changes are 39% off; 12 of 14 go the right way. This met our marks.", "Barriers have no measured values. Other dopants weren't checked, nor the effects of vacancies.", "VASP's r²SCAN+rVV10 differs by 1% on 6 barriers (of 228 meV per formula unit on average).", "In undoped crystals, on 24 barriers (of 409 meV per formula unit on average), the differences from the RPA are 3% for r²SCAN+rVV10, 4% for r²SCAN, 8% for PBEsol, 4% for LDA and 2% for HSE06.", "The free path is searched twice, the second time harder, and the lower sound one is kept. ", "Our DFT code warns that the Berry phases' mesh is coarse, but 2×2×4 k-points changed 7 polarisations by 0.2% at most.", "Another quasi-random arrangement of the dopants changed 12 uniform barriers by 4% on average, and 19 meV per formula unit at most."], "starting_state": {"r²SCAN+rVV10": {"a_A": 3.125, "c_A": 5.135, "c_over_a": 1.643, "mean_u": 0.3812, "least_and_most_buckling_of_a_column_A": [0.11, 0.71], "volume_per_cation_site_A3": 21.71, "by_element": {"Al": {"coordination": 4.0, "bond_A": 1.872, "bader_charge_e": 2.5}, "Sc": {"coordination": 4.0, "bond_A": 2.046, "bader_charge_e": 1.88}, "N": {"coordination": 3.8, "bond_A": 1.902, "bader_charge_e": -2.34}, "O": {"coordination": 2.8, "bond_A": 1.861, "bader_charge_e": -1.59}}, "mean_stress_in_the_plane_GPa": -11.5}, "gap_eV": {"r²SCAN+rVV10": 3.71, "HSE06": 4.6}}, "uniform_reversal": {"by the layered hexagonal structure": {"motion": "Each buckled layer flattens, and buckles the other way.", "barrier_meV_per_formula_unit": {"r²SCAN+rVV10": 508.6, "r²SCAN": 512.3, "PBEsol": 462.6, "LDA": 469.8, "HSE06": 505.5}, "polarisation_uC_per_cm2": {"r²SCAN+rVV10": 129.1, "r²SCAN": 128.8, "PBEsol": 128.3, "LDA": 130.2}, "steepest_slope_as_a_field_there_and_back_MV_per_cm": {"r²SCAN+rVV10": [40.5, 40.5], "r²SCAN": [40.7, 40.8], "PBEsol": [37.1, 37.1], "LDA": [38.5, 38.4]}, "reversed_state's_energy_meV_per_formula_unit": {"r²SCAN+rVV10": 11.2, "r²SCAN": 11.0, "PBEsol": 9.3, "LDA": 9.4}, "r²SCAN+rVV10": {"anions'_mean_travel_against_the_cations_A": 1.232, "effective_charge_of_an_anion_over_that_travel_e": -2.84, "images": {"charge_switched_uC_per_cm2": [0.0, 5.3, 16.9, 37.3, 64.7, 96.3, 130.4, 163.8, 194.9, 221.6, 241.5, 253.0, 258.2], "energy_meV_per_formula_unit": [0.0, 17.1, 76.1, 183.2, 327.3, 456.1, 508.2, 457.4, 330.7, 189.9, 85.7, 28.3, 11.2], "largest_force_left_eV_per_A": 0.04}}, "top": {"r²SCAN+rVV10": {"a_A": 3.125, "c_A": 4.662, "c_over_a": 1.492, "mean_u": 0.5013, "least_and_most_buckling_of_a_column_A": [-0.02, 0.0], "volume_per_cation_site_A3": 19.71, "by_element": {"Al": {"coordination": 3.1, "bond_A": 1.772, "bader_charge_e": 2.52}, "Sc": {"coordination": 4.0, "bond_A": 1.986, "bader_charge_e": 1.85}, "N": {"coordination": 3.1, "bond_A": 1.808, "bader_charge_e": -2.35}, "O": {"coordination": 2.1, "bond_A": 1.785, "bader_charge_e": -1.59}}, "mean_stress_in_the_plane_GPa": -45.8}, "gap_eV": {"r²SCAN+rVV10": 2.41, "HSE06": 3.21}}}}, "lowest_free_path_found": {"search": "PET-MAD relaxed 10 paths, towards 1 reversed state. The one that was kept, by its r²SCAN+rVV10 top, began as the route by the layered hexagonal structure, taken by single columns. It has 22 high summits in PET-MAD, of which r²SCAN+rVV10 refined 1.", "barrier_meV_per_formula_unit": {"r²SCAN+rVV10": 79.6, "r²SCAN": 76.0, "PBEsol": 76.8, "LDA": 80.4, "HSE06": 75.4}, "r²SCAN+rVV10": {"barrier_eV_per_cell": 3.82, "barrier_over_the_lowest_uniform_one": 0.16, "columns_at_the_top": {"under a fifth of the way": 7, "on their way": 2, "over four fifths of the way": 15}}, "top": {"r²SCAN+rVV10": {"a_A": 3.125, "c_A": 5.219, "c_over_a": 1.67, "mean_u": 0.5435, "least_and_most_buckling_of_a_column_A": [-0.75, 0.74], "volume_per_cation_site_A3": 22.07, "by_element": {"Al": {"coordination": 3.9, "bond_A": 1.865, "bader_charge_e": 2.5}, "Sc": {"coordination": 4.0, "bond_A": 2.043, "bader_charge_e": 1.89}, "N": {"coordination": 3.7, "bond_A": 1.895, "bader_charge_e": -2.34}, "O": {"coordination": 2.7, "bond_A": 1.859, "bader_charge_e": -1.6}}, "mean_stress_in_the_plane_GPa": -12.2}, "gap_eV": {"r²SCAN+rVV10": 3.61, "HSE06": 4.5}}}, "changes": {"from": "Al0.75Sc0.25N with O on 6.25% of the anion sites and compensating vacancies on 2.08% of the cation sites, as a (0001) film at 0% biaxial strain", "the barrier to uniform reversal by the layered hexagonal structure, in meV per formula unit": {"r²SCAN+rVV10": 225.6, "r²SCAN": 220.4, "PBEsol": 220.8, "LDA": 230.7, "HSE06": 221.6, "methods_agree_on_the_sign": "yes"}, "the barrier on the lowest free path found, in meV per formula unit": {"r²SCAN+rVV10": 7.3, "r²SCAN": 6.0, "PBEsol": 7.8, "LDA": 9.0, "HSE06": 5.5, "methods_agree_on_the_sign": "yes"}, "the polarisation that reverses by the layered hexagonal structure, in μC/cm²": {"r²SCAN+rVV10": 16.4, "r²SCAN": 15.9, "PBEsol": 16.8, "LDA": 17.5, "methods_agree_on_the_sign": "yes"}}, "r²SCAN+rVV10_structure_at_the_top_by_the_layered_hexagonal_structure": {"cell_A": [[9.374, 0.0, 0.0], [0.0, 10.824, 0.0], [0.0, 0.0, 9.324]], "fractional_positions": {"Al": "0.9977 0.0086 0.9758; 0.1514 0.2634 0.9611; 0.9965 0.1645 0.2241; 0.1619 0.4098 0.2461; 0.9966 0.0003 0.4631; 0.1525 0.2471 0.4769; 0.9861 0.1658 0.7153; 0.1515 0.4172 0.6912; 0.0051 0.4969 0.9691; 0.0072 0.6708 0.2182; 0.1661 0.9195 0.2192; 0.9915 0.5048 0.4680; 0.1671 0.7492 0.4669; 0.9967 0.6672 0.7194; 0.1606 0.9180 0.7183; 0.3248 0.1745 0.2168; 0.5009 0.4081 0.2286; 0.5044 0.2480 0.4768; 0.5066 0.7386 0.9580; 0.4969 0.9183 0.2207; 0.5047 0.7464 0.4773; 0.5041 0.9133 0.7170; 0.8322 0.2514 0.9744; 0.6619 0.1603 0.2133; 0.6700 0.9986 0.4701; 0.8258 0.2479 0.4660; 0.6694 0.1619 0.7301; 0.8398 0.4143 0.7218; 0.6776 0.5063 0.9614; 0.8399 0.7506 0.9725; 0.8370 0.9205 0.2270; 0.6763 0.5024 0.4773; 0.8393 0.7528 0.4661; 0.6812 0.6728 0.7178; 0.8381 0.9187 0.7116", "Sc": "0.1682 0.7486 0.9683; 0.3329 0.0053 0.9700; 0.4954 0.2687 0.9732; 0.3345 0.0012 0.4684; 0.3220 0.1731 0.7225; 0.5074 0.4225 0.7193; 0.3347 0.6461 0.2010; 0.3342 0.4910 0.4689; 0.3317 0.6586 0.7265; 0.6703 0.9919 0.9699; 0.8369 0.4145 0.2177; 0.6700 0.6715 0.2208", "N": "0.0015 0.0022 0.2234; 0.1566 0.2488 0.2189; 0.9910 0.1637 0.4703; 0.1417 0.4092 0.4682; 0.9996 0.0037 0.7164; 0.1381 0.2586 0.7212; 0.9941 0.1713 0.9703; 0.0164 0.5090 0.2147; 0.1675 0.7557 0.2103; 0.0029 0.6669 0.4717; 0.1542 0.9117 0.4644; 0.9972 0.5037 0.7232; 0.1556 0.7551 0.7258; 0.9908 0.6578 0.9670; 0.1548 0.9248 0.9740; 0.3331 0.0073 0.2230; 0.4977 0.2450 0.2166; 0.3285 0.1858 0.4766; 0.5245 0.4097 0.4869; 0.3331 0.9890 0.7169; 0.5102 0.2445 0.7331; 0.3139 0.1840 0.9640; 0.3335 0.4704 0.2485; 0.4921 0.7580 0.2170; 0.3349 0.6745 0.4695; 0.5137 0.9094 0.4756; 0.3181 0.4843 0.6928; 0.5152 0.7481 0.7195; 0.4953 0.8983 0.9631; 0.6655 0.9949 0.2176; 0.8279 0.2354 0.2280; 0.6628 0.1612 0.4680; 0.8345 0.4148 0.4667; 0.6705 0.9975 0.7233; 0.8256 0.2513 0.7137; 0.6709 0.1713 0.9761; 0.8381 0.4149 0.9736; 0.6541 0.4944 0.2093; 0.8515 0.7588 0.2310; 0.6731 0.6663 0.4669; 0.8335 0.9182 0.4683; 0.6901 0.5119 0.7310; 0.8398 0.7564 0.7089; 0.6765 0.6704 0.9730; 0.8509 0.9102 0.9713", "O": "0.1627 0.4201 0.9705; 0.5088 0.4439 0.9629; 0.3492 0.6547 0.9601"}}, "run_times": ["one route's r²SCAN+rVV10 relaxations and elastic bands in our DFT code, with starts and steps from PET-MAD (95 atoms): 1,072 s on 8 vCPUs (AMD EPYC 9755).", "a search for paths with PET-MAD, and its r²SCAN+rVV10 saddles in our DFT code, 2 runs (95 atoms): 1,848 to 4,805 s each on 16 vCPUs (Intel Xeon 6975P-C).", "r²SCAN+rVV10 single points in our DFT code, with a search for lower electronic states and Bader charges (95 atoms): 523 s on 8 vCPUs (AMD EPYC 9755).", "the phases, bands and saddle relaxed again in r²SCAN, in our DFT code, with steps from PET-MAD (95 atoms): 620 s on 8 vCPUs (AMD EPYC 9755).", "r²SCAN single points in our DFT code, with a search for lower electronic states (95 atoms): 267 s on 8 vCPUs (AMD EPYC 9755).", "the phases, bands and saddle relaxed again in PBEsol, in our DFT code, with steps from PET-MAD (95 atoms): 449 s on 8 vCPUs (AMD EPYC 9755).", "PBEsol single points in our DFT code, with a search for lower electronic states (95 atoms): 52 s on 8 vCPUs (AMD EPYC 9755).", "the phases, bands and saddle relaxed again in LDA, in our DFT code, with steps from PET-MAD (95 atoms): 503 s on 8 vCPUs (AMD EPYC 9755).", "LDA single points in our DFT code, with a search for lower electronic states (95 atoms): 51 s on 8 vCPUs (AMD EPYC 9755).", "HSE06 single points in our DFT code, with a search for lower electronic states (95 atoms): 25 s on one H100.", "r²SCAN+rVV10 single points in our DFT code, with a search for lower electronic states and Berry phases (95 atoms): 450 s on 8 vCPUs (AMD EPYC 9755).", "r²SCAN single points in our DFT code, with a search for lower electronic states and Berry phases (95 atoms): 512 s on 8 vCPUs (AMD EPYC 9755).", "PBEsol single points in our DFT code, with a search for lower electronic states and Berry phases (95 atoms): 102 s on 8 vCPUs (AMD EPYC 9755).", "LDA single points in our DFT code, with a search for lower electronic states and Berry phases (95 atoms): 82 s on 8 vCPUs (AMD EPYC 9755)."]}